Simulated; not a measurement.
{"material": "amorphous Al₈₆Ti₁₄ oxide", "nominal_atomic_percent": {"Al": 33.46, "O": 61.09, "Ti": 5.45}, "how_its_cells_were_made": "The learned potential PET-MAD-S 1.6 cooled 6 melts of about 102 atoms (starting temperature 3000 to 3500 K) at 66 to 78 K/ps, with its pressure corrected to DFT's, to 45% of their starting temperature, and then to 300 K in a few ps. VASP, in r²SCAN+rVV10 without spin, then relaxed each glass's atoms and volume at 0 K. Springs kept the hot anions from pairing. So fast a quench leaves more disorder than a real glass has, and the composition may really crystallise or unmix.", "cell": "Number 2 of 6. One cell's values scatter about the glass's.", "atoms_in_the_cell": {"Al": 34, "O": 63, "Ti": 6}, "structure": {"method": "A learned potential's quench, last relaxed in r²SCAN+rVV10 by our DFT code.", "cubic_cell_side_angstrom": 10.219, "positions_angstrom": {"Al": [[8.86, 2.86, 2.32], [4.99, 8.63, 4.84], [0.81, 10.12, 5.85], [8.77, 6.21, 3.47], [3.49, 4.15, 0.71], [6.04, 9.48, 7.29], [7.88, 0.11, 2.41], [3.21, 0.99, 4.16], [0.49, 5.25, 1.25], [6.96, 0.46, 9.83], [4.12, 9.09, 1.99], [1.53, 8.78, 10.04], [2.65, 7.46, 7.3], [4.93, 2.5, 8.85], [7.94, 5.49, 7.25], [4.15, 3.55, 3.82], [2.07, 4.89, 6.42], [1.16, 3.65, 9.51], [9.91, 0.89, 0.09], [5.28, 1.64, 1.8], [6.56, 4.24, 2.41], [8.75, 8.29, 8.65], [4.99, 5.12, 7.92], [2.98, 1.03, 9.96], [9.88, 7.05, 5.93], [7.0, 2.63, 7.13], [5.95, 6.01, 4.93], [6.49, 7.6, 2.33], [8.87, 3.81, 4.99], [9.18, 7.93, 0.88], [3.23, 0.07, 6.9], [6.61, 6.29, 10.07], [0.77, 2.44, 6.67], [6.45, 1.76, 4.61]], "O": [[9.18, 1.15, 1.74], [6.51, 0.95, 6.46], [5.21, 8.02, 0.94], [0.02, 7.99, 9.57], [1.97, 5.04, 0.29], [7.4, 2.98, 5.42], [6.47, 8.73, 5.75], [1.86, 9.11, 6.89], [6.74, 2.37, 2.89], [8.49, 3.73, 7.44], [1.32, 6.55, 6.36], [6.9, 2.03, 8.91], [10.12, 7.31, 4.08], [2.05, 1.31, 6.05], [6.5, 5.88, 1.55], [2.96, 4.62, 4.75], [9.66, 8.9, 5.78], [1.37, 10.06, 4.1], [7.63, 0.37, 4.16], [9.94, 2.41, 9.42], [4.29, 8.73, 7.39], [4.41, 6.96, 4.8], [4.64, 3.35, 2.0], [5.39, 3.39, 7.36], [4.69, 2.06, 4.6], [3.23, 9.47, 0.44], [3.77, 5.58, 2.08], [3.98, 0.57, 2.56], [0.63, 3.86, 5.53], [8.91, 6.96, 7.45], [5.25, 6.67, 8.99], [6.29, 5.73, 6.62], [6.55, 0.43, 1.32], [7.86, 9.4, 7.6], [7.75, 3.53, 0.97], [9.76, 1.12, 6.41], [2.5, 2.51, 3.45], [2.64, 7.73, 9.07], [0.55, 8.85, 1.51], [9.7, 2.59, 3.94], [0.24, 3.58, 1.86], [8.63, 10.01, 9.83], [5.59, 4.62, 3.95], [1.33, 5.44, 2.98], [7.13, 6.83, 3.86], [3.66, 1.16, 8.23], [8.28, 4.46, 3.27], [8.86, 5.57, 5.44], [5.81, 9.6, 9.05], [9.89, 4.82, 9.81], [7.8, 7.56, 9.96], [1.26, 0.31, 9.73], [7.26, 5.11, 8.96], [4.55, 4.17, 9.5], [2.77, 8.04, 2.88], [3.88, 9.93, 5.23], [9.45, 6.4, 1.76], [2.41, 2.66, 0.15], [8.06, 8.59, 2.14], [5.43, 8.76, 3.18], [4.7, 1.56, 0.13], [3.44, 5.75, 7.24], [1.56, 3.64, 7.75]], "Ti": [[4.46, 8.27, 9.45], [1.01, 8.53, 3.21], [8.21, 10.02, 5.9], [1.1, 3.6, 3.6], [3.06, 6.17, 3.49], [8.48, 3.71, 9.51]]}}, "density": {"method": "The volume that VASP's r²SCAN+rVV10 gave after the learned potential's quench.", "known_error": "It was 4% from the measured density (root mean square) in 45 oxide glasses and dense films.", "g_per_cm3": 3.44}, "thermal_conductivity": {"method": "Calculated by the harmonic theory of Allen and Feldman, in r²SCAN+rVV10 without spin, by our plane-wave PAW DFT code. That relaxed the cell's atoms again at its volume, to 0.003 eV/Å, and found its force constants by perturbation theory, at 500 eV and Γ. They were interpolated to 4×4×4 wavevectors, with the long-ranged forces of the Born charges. A mode's diffusivity sums its couplings to the others by the heat flux, and we gave that sum's delta function a Gaussian's standard deviation of 1.5 meV, which is four spacings of the lower half of the modes. The modes have Bose–Einstein statistics, and the structure is frozen at every temperature. Anharmonicity, the long free paths of sound waves, any electrons' heat and a film's interfaces are left out.", "known_error": "It usually reads low, and it failed its check on films. For about 55 bulk oxide glasses at room temperature, it gave a median 0.8 of the measured value, and 0.65 to 1.1 for eight in ten. About a quarter of those were measured as diffusivities, which we multiplied by our own heat capacities. For 19 oxide and nitride films the median was 0.8 too, but that range was 0.5 to 1.6, and it predicted the changes between one laboratory's films no better than assuming none. In–Zn and In–Ga–Zn oxides read 0.45 to 0.75, and no oxide of Hf or Zr could be checked. Other temperatures are nearly unchecked, and the cold values can be much lower still, as Si₃N₄'s was at 100 K.", "cautions": ["Some of these results are doubtful; see the notes after them."], "at_300_k_w_per_m_k": 1.55, "along_x_y_and_z_at_300_k_w_per_m_k": [1.55, 1.55, 1.54], "by_temperature_w_per_m_k": {"100 K": 0.561, "150 K": 0.914, "200 K": 1.19, "250 K": 1.4, "300 K": 1.55, "400 K": 1.74, "500 K": 1.85, "600 K": 1.92}, "notes_on_the_results": {"cautions": ["In this cell, halving or doubling the Gaussian changes the value at 100 K by 11%."]}}, "dielectric_response": {"method": "Perturbation theory in r²SCAN+rVV10 by our DFT code, on a shifted 2×2×2 mesh, with the ions' part from the harmonic modes at Γ. One soft mode can dominate that part in a cell.", "known_error": "These weren't themselves checked against measurements. In 356 oxide cells both constants were a median 2% above those of a method in VASP, whose static constant erred by about 25% against measured oxides. That one was 1.6 to 1.8 times too high for five of nine films with much La or Zr, and only 0.4 to 0.6 of the four highest measured constants, those of Nb₂O₅, SrTa₂O₆, LaLuO₃ and a bismuth borate.", "electronic_dielectric_constant": 3.3, "static_dielectric_constant": 11.2, "mean_born_charges_e": {"Al": 2.92, "O": -1.96, "Ti": 4.07}}, "run_times": ["r²SCAN+rVV10 relaxation, perturbation theory with a field and Allen–Feldman sums in our DFT code (103 atoms): 351 s on 16 vCPUs (AMD EPYC)."]}